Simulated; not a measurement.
{"formula": "UO2Cl", "space_group": "Cmcm", "property": "altermagnetism and spin splitting", "method": {"name": "r²SCAN+rVV10", "program": "dft", "known_error": "Its classing of a given order agreed with a second analysis for all 137 antiferromagnets in our tests, so it is as sure as the calculated order and structure."}, "notes": ["These values belong to the calculated collinear order, which may well not be the real one, and another order would have others.", "In the calculated order, spins are opposed in half of the U–U pairs at 3.76 Å and in all at 3.96 Å. The real crystal's pattern can be another.", "The values leave out spin–orbit coupling.", "The remaining notes are on the crystal's structure and ground state.", "A partly filled 5f shell has several states in r²SCAN, and a calculation can end in one that is up to 0.1 eV per atom above the lowest, with another gap and another ranking of the magnetic orders.", "The moments on uranium are the spins alone, without the orbital moment, which opposes the spin and is usually as large or larger. The real moments on uranium, and their order, may be quite different, or they may vanish.", "r²SCAN puts the filled 5f levels of uranium too high and the empty ones too low, so the real gap may be much wider than r²SCAN's, as it was by 1.5 to 2 eV in our tests of three dioxides.", "With spin–orbit coupling a gap in r²SCAN+rVV10 is usually too narrow, so it needn't be nearer the real one than the gap without.", "r²SCAN+rVV10 can choose the wrong magnetic order, or give one to a crystal that really has none."], "caution": "The crystal's structure or ground state is in some doubt; see the notes after the results.", "values": {"is_altermagnet": false, "largest_spin_moment_within_a_sphere_μB": 0.86}, "structure": {"cell": {"a": 4.114, "b": 18.777, "c": 3.956}, "sites": [["U", "4c", 0, 0.0851, 0.25], ["O", "4c", 0, 0.5853, 0.25], ["O", "4c", 0, 0.9619, 0.25], ["Cl", "4c", 0, 0.8091, 0.25]], "relaxed_in": "r²SCAN+rVV10", "starting_structure": "a guess, made by putting other elements into another crystal's structure, and relaxing or resizing it with learned potentials"}, "ground_state": {"method": "r²SCAN+rVV10", "program": "dft", "energy_above_hull_meV_per_atom": 0, "magnetic_order": "antiferromagnetic"}, "notes_on_the_results": {"notes": ["It isn't an altermagnet, since a translation takes one spin's atoms to the other's, which makes the two spins' bands the same at every k-point. None of the orders that were searched is one.", "The remaining notes are on the crystal's structure and ground state.", "The pattern of the opposed spins is in doubt, since the order that was lowest in rougher runs seems to lack a change of structure by which the ground state gained.", "In its magnetic order, a distortion strains the crystal by up to 0.4% and shifts atoms by up to 0.06 Å, which is averaged out in the structure that is given."]}}